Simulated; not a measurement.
{"material": "amorphous Ti₅₀Ta₃₀Zr₂₀ oxide", "nominal_atomic_percent": {"O": 68.25, "Ta": 9.52, "Ti": 15.87, "Zr": 6.35}, "how_its_cells_were_made": "The learned potential PET-MAD-S 1.6 cooled 6 melts of about 101 atoms (starting temperature 3600 to 4300 K) at 79 to 94 K/ps, with its pressure corrected to DFT's, to 45% of their starting temperature, and then to 300 K in a few ps. VASP, in r²SCAN+rVV10 without spin, then relaxed each glass's atoms and volume at 0 K. Springs kept the hot anions from pairing. So fast a quench leaves more disorder than a real glass has, and the composition may really crystallise or unmix.", "cells": 6, "density": {"method": "The volume that VASP's r²SCAN+rVV10 gave after the learned potential's quench.", "known_error": "It was 4% from the measured density (root mean square) in 45 oxide glasses and dense films.", "g_per_cm3": 5.62}, "thermal_conductivity": {"method": "Calculated by the harmonic theory of Allen and Feldman, in r²SCAN+rVV10 without spin, by our plane-wave PAW DFT code. That relaxed each cell's atoms again at its volume, to 0.003 eV/Å, and found its force constants by perturbation theory, at 500 eV and Γ. They were interpolated to 4×4×4 wavevectors, with the long-ranged forces of the Born charges. A mode's diffusivity sums its couplings to the others by the heat flux, and we gave that sum's delta function a Gaussian's standard deviation of 1.1 to 1.2 meV, which is four spacings of the lower half of the modes. The modes have Bose–Einstein statistics, and the structure is frozen at every temperature. Anharmonicity, the long free paths of sound waves, any electrons' heat and a film's interfaces are left out.", "known_error": "It usually reads low, and it failed its check on films. For about 55 bulk oxide glasses at room temperature, it gave a median 0.8 of the measured value, and 0.65 to 1.1 for eight in ten. About a quarter of those were measured as diffusivities, which we multiplied by our own heat capacities. For 19 oxide and nitride films the median was 0.8 too, but that range was 0.5 to 1.6, and it predicted the changes between one laboratory's films no better than assuming none. In–Zn and In–Ga–Zn oxides read 0.45 to 0.75, and no oxide of Hf or Zr could be checked. Other temperatures are nearly unchecked, and the cold values can be much lower still, as Si₃N₄'s was at 100 K.", "numerical_tests": "In tests on three to fourteen oxide cells each, other k-points, a higher cutoff or HSE06 moved the value at 300 K by under 2%. Twice the atoms moved Al₂O₃'s by 2%, and SiO₂'s by −1 ± 8%. VASP's force constants, with our own sum, agreed within 3% in two cells.", "at_300_k_w_per_m_k": 0.899, "its_standard_error_over_the_cells": 0.02, "by_cell_at_300_k_w_per_m_k": {"1": 0.833, "2": 0.902, "3": 0.899, "4": 0.98, "5": 0.893, "6": 0.886}, "thermal_diffusivity_at_300_k_mm2_per_s": 0.363, "by_temperature_w_per_m_k": {"100 K": 0.412, "150 K": 0.592, "200 K": 0.727, "250 K": 0.826, "300 K": 0.899, "400 K": 0.993, "500 K": 1.05, "600 K": 1.08}}, "minimum_thermal_conductivity": {"method": "Cahill and Pohl's formula, for comparison, with the speeds of sound from Voigt's averages of VASP's r²SCAN+rVV10 elastic constants. For those a learned potential proposed how the ions follow a strain.", "known_error": "For about 75 oxides and nitrides, the value at 300 K was a median 1.0 times the measured one, and 0.7 to 1.6 for eight in ten. Such cells' Young's moduli average about a fifth under the measured ones, so the speeds are probably a tenth low.", "longitudinal_and_transverse_speeds_km_per_s": [5.22, 2.69], "at_300_k_w_per_m_k": 0.98, "at_high_temperature_w_per_m_k": 1.1}, "thermodynamics": {"method": "Our harmonic sums over the same r²SCAN+rVV10 modes of our DFT code, at constant volume.", "known_error": "They weren't checked against measurements. They leave out anharmonicity, expansion, the glass transition and the configurational entropy.", "heat_capacity_j_per_g_k": {"100 K": 0.17, "150 K": 0.265, "200 K": 0.34, "250 K": 0.397, "300 K": 0.44, "400 K": 0.495, "500 K": 0.528, "600 K": 0.547}, "vibrational_entropy_at_300_k_j_per_k_and_mole_of_atoms": 18.4, "zero_point_energy_mev_per_atom": 73.0}, "vibrations": {"method": "Our sums over the same harmonic r²SCAN+rVV10 modes and Allen–Feldman diffusivities of our DFT code, with the cells pooled. A participation ratio is 1 where all atoms share a mode's energy equally.", "known_error": "They weren't checked against measurements. In four cells of various glasses, VASP's wavenumbers agreed within about 5 cm⁻¹ (root mean square). So small a cell describes the lowest band poorly, and overstates a localised mode's participation ratio.", "columns": ["per cent of the modes", "their mean diffusivity in mm²/s", "per cent of the conductivity at 300 K", "their mean participation ratio at Γ", "per cent of the infrared intensity at Γ, by the Born charges of every cell"], "by_wavenumber_per_cm": {"0 to 50": [1.4, 0.915, 4.8, 0.17, 0.1], "50 to 100": [6.0, 0.516, 11.5, 0.21, 0.6], "100 to 150": [7.7, 0.425, 11.9, 0.32, 1.5], "150 to 200": [8.7, 0.4, 12.3, 0.4, 3.4], "200 to 250": [8.6, 0.363, 10.6, 0.42, 4.8], "250 to 300": [8.3, 0.351, 9.5, 0.44, 7.1], "300 to 350": [7.9, 0.337, 8.2, 0.43, 9.6], "350 to 400": [7.3, 0.317, 6.7, 0.41, 10.2], "400 to 450": [6.9, 0.284, 5.3, 0.37, 8.8], "450 to 500": [6.5, 0.274, 4.4, 0.35, 11.1], "500 to 550": [6.0, 0.262, 3.6, 0.32, 9.9], "550 to 600": [5.2, 0.278, 3.0, 0.3, 9.6], "600 to 650": [4.4, 0.268, 2.2, 0.29, 6.9], "650 to 700": [3.9, 0.261, 1.7, 0.24, 5.6], "700 to 750": [2.3, 0.305, 1.0, 0.25, 2.4], "750 to 800": [2.5, 0.386, 1.3, 0.25, 2.5], "800 to 850": [2.4, 0.318, 0.9, 0.23, 2.2], "850 to 900": [2.2, 0.293, 0.7, 0.15, 2.1], "900 to 950": [1.5, 0.236, 0.3, 0.11, 1.0], "950 to 1000": [0.4, 0.147, 0.0, 0.06, 0.4]}}, "dielectric_response": {"method": "Perturbation theory in r²SCAN+rVV10 by our DFT code, on a shifted 2×2×2 mesh, with the ions' part from the harmonic modes at Γ. One soft mode can dominate that part in a cell, so these are medians over every cell.", "known_error": "These weren't themselves checked against measurements. In 356 oxide cells both constants were a median 2% above those of a method in VASP, whose static constant erred by about 25% against measured oxides. That one was 1.6 to 1.8 times too high for five of nine films with much La or Zr, and only 0.4 to 0.6 of the four highest measured constants, those of Nb₂O₅, SrTa₂O₆, LaLuO₃ and a bismuth borate.", "electronic_dielectric_constant": 4.93, "static_dielectric_constant": 24.0, "mean_born_charges_e": {"O": -2.56, "Ta": 6.17, "Ti": 5.07, "Zr": 5.56}}, "run_times": ["r²SCAN+rVV10 relaxation, perturbation theory with a field and Allen–Feldman sums in our DFT code, 6 runs (97 to 104 atoms): 508 to 633 s each on 16 vCPUs (AMD EPYC)."]}